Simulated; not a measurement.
{"formula": "Cs3MnH5", "space_group": "I4/mcm", "property": "lattice thermal conductivity", "of": {"temperature_K": 300}, "method": {"name": "the phonons' Boltzmann equation with three-phonon, four-phonon and isotope scattering but none by spins, and wave-like tunnelling between branches, on forces from r²SCAN", "program": "The DFT code, phono3py 4.13 and FourPhonon 1.3, with our own scripts for the force constants", "known_error": "In our tests near 300 K, some in PBEsol, crystals that were too anharmonic for this method or had imaginary modes came out at 0.3 to 4 times the measured value."}, "notes": ["The crystal is taken as perfectly ordered, and any mixing of its elements on one kind of site, as in a solid solution, would usually lower the conductivity, and greatly if their masses differ widely.", "The forces are those of the antiferromagnetic state that was calculated, at 0 K. Heat that the spins carry is left out, and so is their scattering of phonons. That scattering would lower the lattice's part, above all where the spins are disordered. In our test at 300 K, MnF₂, MnO and MnTe, and NiO and Fe₂O₃ with a U, came out at 0.7 to 1.4 times their measured conductivities, but Cr₂O₃ at 3.4 times.", "An element's sites are numbered in the order in which the structure lists them.", "Wavevectors q are in the reciprocal axes of the conventional cell.", "The remaining notes are on the crystal's structure and ground state.", "r²SCAN can choose the wrong magnetic order, or give one to a crystal that really has none."], "caution": "Some of these results are doubtful; see the notes after them.", "values": {"conductivity_W_per_m_K": null}, "structure": {"cell": {"a": 8.33, "c": 12.57}, "sites": [["Cs", "4a", 0, 0, 0.25], ["Cs", "8h", 0.1806, 0.6806, 0], ["Mn", "4b", 0, 0.5, 0.25], ["H", "4c", 0, 0, 0], ["H", "16l", 0.1202, 0.6202, 0.3346]], "relaxed_in": "r²SCAN", "starting_structure": "a calculated one from the Materials Project"}, "ground_state": {"method": "r²SCAN", "program": "dft", "energy_above_hull_meV_per_atom": 0, "magnetic_order": "antiferromagnetic"}, "notes_on_the_results": {"notes": ["The conductivity isn't settled, since in displacements as large as thermal motion's at 300 K the cubic forces are 30.9% of the harmonic ones, and we trust force constants of the lattice at rest only up to 30%. The fitted force constants give no imaginary phonon.", "Its phonons' widths are on average 22.4% of their frequencies, counting none as over 100%, where we trust this perturbation theory only up to 8%. Without four-phonon scattering, whose calculated rates are unsure once they are so high, the mean width would be 9.8%. The solution itself came to 0.53 W/(m K), as a mean over directions. That and the figures below may be far off, and count as no values. In our tests, crystals that were too anharmonic mostly came out at 0.4 to 0.9 times their measured conductivities, but CuI at 4 times. The force constants were fitted to the forces in 34 randomly displaced supercells, with Born charges found by perturbation theory with PBEsol+U, on the crystal as relaxed in that, with a U of 3.9 eV on Mn.", "By direction, the solution came to 0.50 W/(m K) in the plane of a and b, and 0.60 along c.", "The heat capacity is 1.23 MJ/(m³ K). In displacements as large as classical thermal motion's, the cubic forces are 31% of the harmonic ones. The strongest bonds set that figure, which says little of a loosely held atom. Over all the modes, most of which carry little heat, the phonons' widths are on average 22.4% of their frequencies, and would be 9.8% without four-phonon scattering. Four-phonon collisions make 27% of the scattering of those that carry the heat.", "Half of the heat is carried by phonons below 25 cm⁻¹, and nine tenths below 66, in a spectrum that reaches 1376 and whose widest gap runs from 687 to 1314. Half is carried by free paths of over 6.7 nm, in modes that hold 1.2% of the heat capacity. Half is carried by phonons that are faster than 1.4 km/s, and half by those that live longer than 4.9 ps. These medians follow whichever modes still carry the heat, so more scattering can raise them.", "By frequency, in steps of 20 cm⁻¹ from zero, the shares of the heat are 35, 35, 17, 4, 2 and 2%, with 5% above 120. By branch, counted from the lowest at each wavevector, the first 6 carry 21, 22, 18, 2, 8 and 1%, and the other 48 together 30%.", "These are the 8 modes with the largest shares of the heat on this mesh of 490 wavevectors, each with its number of equivalent wavevectors, its frequency, speed and lifetime, and their joint share: branch 3 at q = (0, 0, 1/5), ×2, 14 cm⁻¹, 2.6 km/s, 30 ps, 4.6%; branch 3 at q = (1/7, 0, 1/5), ×8, 20 cm⁻¹, 2.5 km/s, 7.1 ps, 3.7%; branch 2 at q = (1/7, 0, 0), ×4, 9 cm⁻¹, 1.6 km/s, 28 ps, 3.6%; branch 2 at q = (1/7, 0, 1/5), ×8, 13 cm⁻¹, 1.6 km/s, 15 ps, 3.0%; branch 1 at q = (1/7, 0, 0), ×4, 9 cm⁻¹, 1.6 km/s, 24 ps, 3.0%; branch 3 at q = (1/7, 0, 0), ×4, 14 cm⁻¹, 2.3 km/s, 9.9 ps, 2.7%; branch 3 at q = (1/7, 1/7, 1/5), ×8, 25 cm⁻¹, 2.4 km/s, 5.9 ps, 2.5%; branch 5 at q = (2/7, 1/7, 1/5), ×16, 33 cm⁻¹, 2.0 km/s, 4.5 ps, 2.2%. The modes nearest Γ also stand for the longer waves that the mesh misses, so their shares, and those of the lowest frequencies, depend on the mesh. The four-phonon rates are sampled at random, so the lifetime and share of a mode that is scattered mostly that way can be far off.", "It would be 29% higher without four-phonon scattering, the same with one isotope of each element, and the same by relaxation times. Tunnelling between modes gives 45% of it, or 0.24 W/(m K), which is left out of the shares of the heat above. Our own correction for the longest sound waves, which phono3py's mesh samples poorly, gives 7% of the conductivity. In grains of 100 nm, whose walls scatter every phonon, it is 0.49 W/(m K), or 92% as much. That includes 0.24 W/(m K) of tunnelling, which was calculated again with the walls' scattering added to the modes' widths. Of the heat in those grains, tunnelling aside, half is carried below 27 cm⁻¹ and nine tenths below 69, and the lowest three branches carry 56%. With tunnelling, the conductivity within such a grain is 0.47 W/(m K) along a, 0.47 along b and 0.54 along c. Tunnelling isn't calculated again for the mean values without four-phonon scattering and with one isotope of each element, but is held at 0.24 W/(m K).", "By the fitted force constants, the lowest optical mode at Γ is 25 cm⁻¹, with 94% of its kinetic energy on Cs (57% on Cs2 and 37% on Cs1); and the lowest mode of the waves that double the cell, at q = (1/2, 0, 1/2), is 27 cm⁻¹, with 92% of its kinetic energy on Cs (49% on Cs2 and 43% on Cs1). Under 40 cm⁻¹ the fit can be off by tens of cm⁻¹, and can hide a weak instability. A mode can be low because its atoms are heavy, so these shares needn't show which atom is held most loosely.", "At 300 K its phonons are strongly damped. Heat then also shifts their frequencies, which is left out, and can change the value by a third or more. The widths and the four-phonon share may be too high, and the conductivity too low, since the crystal has stiff bonds, with phonons up to 1376 cm⁻¹, and where such bonds swing, as in a molecular ion, this method can overstate four-phonon scattering. Hydrogen's zero-point motion is large, and its effect on the force constants is left out. In our test, r²SCAN gave LiH 1.5 times its measured conductivity, and NaH 3 times a pressed pellet's.", "A separate calculation of its harmonic spectrum, by frozen waves, found no imaginary mode at its own wavevectors.", "The remaining notes are on the crystal's structure and ground state.", "Without a U, the gap in r²SCAN of a compound with moments on an open d shell can be several times too narrow."]}, "run_times": {"this_property": ["Drawing of randomly displaced supercells: 3 s on 4 vCPUs (AMD EPYC).", "r²SCAN single point, 38 runs (spin-polarised): from 32 s (144 atoms, 2 k-points) to 3.1 min (180 atoms, 2×2×2 k-mesh) on 16 vCPUs (AMD EPYC), summing to 35 min.", "PBEsol+U single point (36 atoms, 18 k-points, spin-polarised): 24 s on 4 vCPUs (AMD EPYC).", "PBEsol+U single point (36 atoms, 75 k-points, spin-polarised): 10 s on 16 vCPUs (AMD EPYC).", "PBEsol+U relaxation (36 atoms, 18 k-points, spin-polarised, 5 steps): 16 s on 16 vCPUs (AMD EPYC).", "PBEsol+U single point with band energies, 2 runs (36 atoms, 75 k-points, spin-polarised): 20 s (bands at 14 k-points) and 22 s (bands at 16 k-points) on 16 vCPUs (AMD EPYC).", "PBEsol+U DFPT permittivity and Born charges with their ground state (36 atoms, 36 k-points, further k-points of its own for the field's response, spin-polarised): 43 s on 16 vCPUs (AMD EPYC).", "phono3py and FourPhonon, phonon Boltzmann transport with three-phonon scattering and randomly sampled four-phonon processes, after a fit of force constants to given forces (18 atoms, 490 three-phonon q-points): 4.3 min on 16 vCPUs (Intel Xeon).", "Together these used 11 vCPU-hours."]}}